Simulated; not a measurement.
{"title": "On InF₃(01-12), one In atom takes 2 I in exchange for the surface's halide", "sort": "ligand exchange", "process": "A model of a step in thermal atomic layer etching. Materials and reagents are varied systematically, so this pair needn't be a known or workable etch.", "surface": "InF₃(01-12). The reacting atom is one of the top In atoms, chosen for its low coordination. It starts with 6 F as neighbours, of which no F is terminal.", "notation": "Each energy is that of its equation's right side less the left, so it's negative where energy is released. What isn't in square brackets is a gas.", "series": [{"series": "On fluorides and fluorinated surfaces, a metal atom takes 2 I in exchange for the surface's halide", "what_changes": "the surface", "here": "InF₃(01-12)"}, {"series": "On InF₃(01-12), one In atom takes 2 of an anionic ligand in exchange for the surface's halide", "what_changes": "the ligand", "here": "I"}, {"series": "On InF₃(01-12), one In atom takes one I after another", "what_changes": "their number", "here": 2}], "method": {"slab": "The slab was cut from the crystal, at r²SCAN+rVV10's lattice, as a stoichiometric and nonpolar one whose ending the learned potential PET-MAD chose. Both its sides were relaxed in r²SCAN+rVV10 before its lowest atoms were held. As it relaxed, the face rebuilt itself, so that its top octahedra share edges in pairs, and none has a terminal F. For this record DFT relaxed all but the 24 held atoms of the slab's 96 (In₂₄F₇₂), in a periodic cell of 11.46 by 11.74 Å at 61° (1.17 nm²) that is 30 Å high.", "dft": "Plane-wave PAW DFT in our DFT code, with a cutoff of 570 eV (around which the plane waves fade out), the Γ point alone, Gaussian smearing of 0.02 eV and a dipole correction. Each gas is one molecule in a box, at the same cutoff. Structures were converged on r²SCAN+rVV10's own forces, to 0.03 eV/Å unless a doubt says otherwise, by our optimiser, in which a learned potential only chooses the next point. Each energy is then a single point with a search for lower electronic states, magnetic ones included. The values in HSE06-D3(BJ), rev-vdW-DF2, RPBE and ωB97M-V are such single points on r²SCAN+rVV10's structures, and not those methods' own minima or saddles. RPBE has no dispersion term, so can put a state that dispersion binds, as it does a large adsorbed molecule, far too high. The values on a finer k-mesh are single points on the same structures.", "search": "Each changed surface was searched with the potential PET-MAD-S 1.6, learned from r²SCAN without spin, with D3(BJ) added, in 144 to 480 relaxations from random starts, short hot dynamics, ligands placed anew and hops of anions. Only forms in which every ligand is whole and bonded to the reacting atom, and no other metal atom has moved by over 1.6 Å, were counted. Those counts include a deeper search, from new starts and with more moves of anions, for the surface with 2 I on its In atom and 2 F fewer and the surface without its In atom and 3 F. The vacancy was also searched without the limit on moves, which found nothing over 0.1 eV below the given form. More starts were then made from these states' forms and their relatives' (with other ligands, or more or fewer, on this slab or a like one), and most were first relaxed and ranked with a second learned potential. Such a start led DFT to the given form of [the surface without its In atom and 3 F]. This record's counts and times leave out that ranking, and the starts that weren't kept. Molecules' shapes and spins were searched with the learned potential OrbMol-v2. DFT relaxed the lowest one or few of each, and its own lowest is given. A lower form may exist.", "crystal": "The bulk crystal is InF₃ in the space group R-3c, relaxed in r²SCAN+rVV10, with a 5×5×5 mesh of k-points."}, "known_errors": ["This sort missed our check against the temperatures at which chlorosilanes and TiCl₄ begin to etch fluoride powders, which tests only an order. Over 17 cases, the energy of an atom's whole removal from one flat face in r²SCAN+rVV10 put 28 of 38 like pairs (74%) in the measured order, where the mark was 75% and chance gives 50%. Those cases rest on seven slabs, and no other ligand or sort of surface was tested.", "A search with twice the effort and another seed led DFT to a form of one of the changed surfaces over 0.1 eV lower in 11 of 46 repeated cases (by up to 1.33 eV). Those repeats were made without any deeper search. On halides, slabs with 1.5 to 2.1 times the atoms changed 12 cases' energies by 0.076 eV on average (2.1% of their mean size), and by at most 0.22. VASP, on the same structures and where it found the same total moments, changed 26 cases' energies by 0.035 eV on average (1.3% of their mean size), and by at most 0.18. A finer k-mesh changed 24 cases' energies by 0.007 eV on average (0.2% of their mean size), and by at most 0.08.", "With two or more ligands on the atom, one search alone can miss a far lower form. ", "Molecules and crystals passed our check of the changes between like cases, against measured or tabulated enthalpies, which include the vibrations that these energies lack. r²SCAN+rVV10's mean errors, with their shares of the enthalpies' mean size, were 0.17 eV (5%) for 19 sublimations of halides, 0.10 eV (9%) for 13 gaseous dimers and adducts, 0.31 eV (33%) for 9 gas reactions that each exchange two to four F for Cl (half of it from InF₃ alone) and 0.33 eV (35%) for 4 reactions that form gaseous acetylacetonates. In the first two groups its values mostly lie above the enthalpies. On r²SCAN+rVV10's structures the four shares were 4, 8, 50 and 52% in HSE06-D3(BJ); 11, 10, 39 and 46% in rev-vdW-DF2; 43, 42, 41 and 53% in RPBE; 4, 5, 35 and 24% in ωB97M-V.", "Energies are electronic ones, extrapolated to no smearing, with no zero-point, thermal or entropy terms and no spin–orbit coupling. They hold for this slab and coverage, and the slab's size wasn't varied for this case.", "These are differences between minima. No barrier was calculated, nor any decomposition of the ligands, and each gas is the one written molecule, though some would condense or form larger ones."], "values": [{"quantity": "energy to take up the last ligand from its acid", "definition": "[the surface with 1 I on its In atom and 1 F fewer] + HI → [the surface with 2 I on its In atom and 2 F fewer] + HF", "eV": {"r²SCAN+rVV10": 0.02, "HSE06-D3(BJ)": -0.21, "rev-vdW-DF2": -0.08, "RPBE": 0.24, "ωB97M-V": -0.01, "r²SCAN+rVV10 on a finer k-mesh": 0.01}, "agreement": "The 4 methods with dispersion lie on both sides of zero, and span 0.23 eV."}, {"quantity": "energy for the atom to leave with its ligands", "definition": "[the surface with 2 I on its In atom and 2 F fewer] → [the surface without its In atom and 3 F] + InFI₂", "eV": {"r²SCAN+rVV10": 3.43, "HSE06-D3(BJ)": 3.21, "rev-vdW-DF2": 2.65, "RPBE": 0.82, "ωB97M-V": 3.27, "r²SCAN+rVV10 on a finer k-mesh": 3.44}, "agreement": "The 4 methods with dispersion agree on the sign, and span 0.78 eV, or 23% of r²SCAN+rVV10's value. RPBE, without dispersion, has the same sign as r²SCAN+rVV10."}, {"quantity": "energy for the atom to leave as its plain halide", "definition": "[the starting surface] → [the surface without its In atom and 3 F] + InF₃", "eV": {"r²SCAN+rVV10": 4.86, "HSE06-D3(BJ)": 4.41, "rev-vdW-DF2": 3.85, "RPBE": 2.49, "ωB97M-V": 4.68, "r²SCAN+rVV10 on a finer k-mesh": 4.87}, "agreement": "The 4 methods with dispersion agree on the sign, and span 1.01 eV, or 21% of r²SCAN+rVV10's value. RPBE, without dispersion, has the same sign as r²SCAN+rVV10."}, {"quantity": "energy of the whole removal from this site", "definition": "[the starting surface] + 2 HI → [the surface without its In atom and 3 F] + InFI₂ + 2 HF", "eV": {"r²SCAN+rVV10": 2.85, "HSE06-D3(BJ)": 2.18, "rev-vdW-DF2": 1.92, "RPBE": 0.62, "ωB97M-V": 2.66, "r²SCAN+rVV10 on a finer k-mesh": 2.86}, "agreement": "The 4 methods with dispersion agree on the sign, and span 0.93 eV, or 33% of r²SCAN+rVV10's value. RPBE, without dispersion, has the same sign as r²SCAN+rVV10."}, {"quantity": "energy of the whole removal from the bulk crystal", "definition": "[one In atom's share of the bulk crystal] + 2 HI → InFI₂ + 2 HF", "eV": {"r²SCAN+rVV10": 1.66, "HSE06-D3(BJ)": 1.1, "rev-vdW-DF2": 1.01, "RPBE": 0.08, "ωB97M-V": 1.49}, "agreement": "The 4 methods with dispersion agree on the sign, and span 0.65 eV, or 39% of r²SCAN+rVV10's value. RPBE, without dispersion, has the same sign as r²SCAN+rVV10."}, {"quantity": "dimerisation energy of the product", "definition": "2 InFI₂ → (InFI₂)₂", "eV": {"r²SCAN+rVV10": -2.05, "HSE06-D3(BJ)": -1.91, "rev-vdW-DF2": -1.69, "RPBE": -1.27, "ωB97M-V": -2.02, "r²SCAN+rVV10 on a finer k-mesh": -2.05}, "agreement": "The 4 methods with dispersion agree on the sign, and span 0.36 eV, or 18% of r²SCAN+rVV10's value. RPBE, without dispersion, has the same sign as r²SCAN+rVV10."}, {"quantity": "energy to take up the last ligand from another reagent", "definition": "[the surface with 1 I on its In atom and 1 F fewer] + SiI₄ → [the surface with 2 I on its In atom and 2 F fewer] + SiFI₃", "eV": {"r²SCAN+rVV10": -0.56, "HSE06-D3(BJ)": -0.58, "rev-vdW-DF2": -0.58, "RPBE": -0.24, "ωB97M-V": -0.59, "r²SCAN+rVV10 on a finer k-mesh": -0.56}, "agreement": "The 4 methods with dispersion agree on the sign, and span 0.03 eV, or 5% of r²SCAN+rVV10's value. RPBE, without dispersion, has the same sign as r²SCAN+rVV10."}, {"quantity": "energy of the whole removal from this site by that reagent", "definition": "[the starting surface] + 2 SiI₄ → [the surface without its In atom and 3 F] + InFI₂ + 2 SiFI₃", "eV": {"r²SCAN+rVV10": 1.71, "HSE06-D3(BJ)": 1.43, "rev-vdW-DF2": 0.92, "RPBE": -0.34, "ωB97M-V": 1.51, "r²SCAN+rVV10 on a finer k-mesh": 1.72}, "agreement": "The 4 methods with dispersion agree on the sign, and span 0.79 eV, or 46% of r²SCAN+rVV10's value. RPBE, without dispersion, has the opposite sign to r²SCAN+rVV10."}], "notes": ["In the search for the surface with 2 I on its In atom and 2 F fewer, the learned potential met a form 0.66 eV below its own lowest, in which a ligand was no longer bonded to the reacting atom, and which DFT didn't calculate. That form was passed over, so the state may be metastable."], "states": {"about": "All of these are r²SCAN+rVV10's, unless a key names another method. An atom's number is its place in the cell, and a bonded neighbour is any atom within about 1.3 times the sum of the covalent radii. A slab's gap and edges are those of the whole thin slab at its k-points, surface states and underside included, so they aren't the material's own. Where a molecule has no bound empty level, its LUMO is a state of its box. The dipole is the whole cell's, and is positive where its positive end is on top. Numbers differ from state to state. Positions are those of the reacting atom, its ligands and their bonded neighbours, or of the atoms around a vacancy, with the vacuum along +z.", "each": [{"state": "the starting surface", "formula": "In₂₄F₇₂", "bonded_neighbours_Å": {"In22": "F41 2.08, F42 2.08, F74 2.09, F86 2.09, F88 2.10, F91 2.13"}, "bonds_that_tie_it_to_the_surface_Å": {"In22": [2.08, 2.08, 2.09, 2.09, 2.1, 2.13]}, "bader_charges_e": {"In22": 2.23}, "gap_eV": {"r²SCAN+rVV10": 4.75, "HSE06-D3(BJ)": 6.19}, "band_edges_from_the_vacuum_eV": {"r²SCAN+rVV10": {"highest_filled": -9.62, "lowest_empty": -4.87}, "HSE06-D3(BJ)": {"highest_filled": -10.73, "lowest_empty": -4.55}}, "dipole_e_Å": -0.01, "positions_Å": "In22 2.01 -0.08 14.93; F41 0.46 1.10 15.64; F42 1.37 0.62 13.08; F74 3.32 1.38 15.64; F86 3.42 -1.03 13.72; F88 0.45 -1.48 14.90; F91 3.22 -1.28 16.20"}, {"state": "the surface with 1 I on its In atom and 1 F fewer", "formula": "In₂₄IF₇₁", "other_starts_relaxed_by_dft_lie_higher_by_eV": [0.45], "bonded_neighbours_Å": {"In22": "F41 2.07, F42 2.08, F85 2.08, F87 2.10, F73 2.11, I96 2.89"}, "bonds_that_tie_it_to_the_surface_Å": {"In22": [2.07, 2.08, 2.08, 2.1, 2.11]}, "ligands'_bonds_to_metal_atoms_Å": ["I: I96–In22 2.89, I96–In24 2.86"], "rise_from_its_starting_place_Å": 0.09, "bader_charges_e": {"In22": 2.08, "I96": -0.37}, "gap_eV": {"r²SCAN+rVV10": 2.71, "HSE06-D3(BJ)": 3.52}, "dipole_e_Å": 0.09}, {"state": "the surface with 2 I on its In atom and 2 F fewer", "formula": "In₂₄I₂F₇₀", "other_starts_relaxed_by_dft_lie_higher_by_eV": [0.05, 0.11, 0.2], "bonded_neighbours_Å": {"In22": "F85 2.06, F41 2.09, F73 2.12, F87 2.13, I95 2.80, I96 2.98"}, "bonds_that_tie_it_to_the_surface_Å": {"In22": [2.06, 2.09, 2.12, 2.13]}, "ligands'_bonds_to_metal_atoms_Å": ["I: I95–In21 2.83, I95–In22 2.80", "I: I96–In22 2.98, I96–In24 2.80"], "rise_from_its_starting_place_Å": 0.14, "bader_charges_e": {"In22": 1.92, "I95": -0.3, "I96": -0.39, "sum over the ligands": -0.69}, "gap_eV": {"r²SCAN+rVV10": 2.65, "HSE06-D3(BJ)": 3.45}, "band_edges_from_the_vacuum_eV": {"r²SCAN+rVV10": {"highest_filled": -7.19, "lowest_empty": -4.54}, "HSE06-D3(BJ)": {"highest_filled": -7.66, "lowest_empty": -4.21}}, "dipole_e_Å": 0.16, "positions_Å": "In21 -0.93 2.63 15.00; In22 1.99 -0.14 15.07; In24 4.49 -2.59 14.90; F41 1.37 0.59 13.21; F73 3.21 1.54 15.51; F85 3.46 -1.04 13.94; F87 0.47 -1.58 14.69; I95 0.08 0.80 16.90; I96 3.68 -1.29 17.24"}, {"state": "HI", "formula": "HI", "bonded_neighbours_Å": {"H1": "I2 1.61"}, "bader_charges_e": {"H1": -0.06, "I2": 0.06}}, {"state": "HF", "formula": "HF", "bonded_neighbours_Å": {"H1": "F2 0.92"}, "bader_charges_e": {"H1": 0.72, "F2": -0.72}}, {"state": "the surface without its In atom and 3 F", "formula": "In₂₃F₆₉", "other_starts_relaxed_by_dft_lie_higher_by_eV": [0.22, 0.49, 0.71, 0.75], "bonded_neighbours_Å": {"F41": "In21 2.05, In8 2.10", "In21": "F40 1.93, F34 2.05, F41 2.05, F81 2.09, F69 2.09", "F40": "In21 1.93", "F84": "In9 2.07, In23 2.17", "F72": "In20 2.10, In17 2.14", "In23": "F59 2.07, F75 2.09, F68 2.10, F87 2.10, F74 2.15, F84 2.17", "F87": "In23 2.10, In9 2.14", "In9": "F84 2.07, F77 2.09, F82 2.10, F88 2.10, F43 2.10, F87 2.14"}, "gap_eV": {"r²SCAN+rVV10": 3.93, "HSE06-D3(BJ)": 5.39}, "dipole_e_Å": -0.36, "positions_Å": "In9 -5.19 -0.58 14.92; In21 -0.12 1.24 14.42; In23 -7.16 -3.26 14.96; F40 -0.06 1.31 16.34; F41 1.30 0.51 13.12; F72 3.00 3.24 15.85; F84 -6.94 -1.30 14.07; F87 -6.02 -2.05 16.24"}, {"state": "InFI₂", "formula": "InI₂F", "bonded_neighbours_Å": {"In1": "F2 1.94, I4 2.62, I3 2.63"}, "bader_charges_e": {"In1": 1.41, "F2": -0.71, "I3": -0.35, "I4": -0.35}, "homo_lumo_gap_eV": {"r²SCAN+rVV10": 3.69, "HSE06-D3(BJ)": 4.37}, "positions_Å": "In1 8.34 8.27 7.89; F2 9.09 8.73 6.16; I3 6.91 6.08 7.98; I4 8.89 9.92 9.86"}, {"state": "InF₃", "formula": "InF₃", "bonded_neighbours_Å": {"In1": "F4 1.92, F3 1.92, F2 1.92"}, "bader_charges_e": {"In1": 2.05, "F4": -0.68}}, {"state": "(InFI₂)₂", "formula": "In₂I₄F₂", "bonded_neighbours_Å": {"In1": "F6 2.11, F2 2.11, I3 2.63, I4 2.63", "In5": "F2 2.11, F6 2.11, I7 2.63, I8 2.63"}, "bader_charges_e": {"In1": 1.48, "In5": 1.48, "F6": -0.75, "I8": -0.36}}, {"state": "SiI₄", "formula": "SiI₄", "bonded_neighbours_Å": {"Si1": "I5 2.44, I3 2.44, I2 2.44, I4 2.44"}, "bader_charges_e": {"Si1": 2.04, "I5": -0.51}}, {"state": "SiFI₃", "formula": "SiI₃F", "bonded_neighbours_Å": {"Si1": "F2 1.58, I5 2.42, I3 2.42, I4 2.42"}, "bader_charges_e": {"Si1": 2.5, "F2": -0.87, "I5": -0.54}}]}, "run_times": ["r²SCAN+rVV10 relaxation in our DFT code, with the learned potential PET-MAD choosing the steps, 17 runs (92 to 96 atoms): 27 to 161 s each on 16 vCPUs (AMD EPYC, AMD EPYC 9755, Intel Xeon).", "r²SCAN+rVV10 single point in our DFT code, with a search for lower electronic states, 22 runs (92 to 96 atoms): 34 to 232 s each on 16 vCPUs (AMD EPYC, AMD EPYC 9755, Intel Xeon).", "search for low forms with the learned potential PET-MAD and D3(BJ), 7 runs (92 to 96 atoms): 599 to 2,732 s each on 16 vCPUs (AMD EPYC, Intel Xeon).", "search for low forms with the learned potential PET-MAD and D3(BJ) (96 atoms): 1,426 s on 32 vCPUs (AMD EPYC).", "rev-vdW-DF2 single point in our DFT code, with a search for lower electronic states, 5 runs (92 to 96 atoms): 29 to 120 s each on 16 vCPUs (AMD EPYC, AMD EPYC 9755, Intel Xeon).", "RPBE single point in our DFT code, with a search for lower electronic states, 5 runs (92 to 96 atoms): 19 to 68 s each on 16 vCPUs (AMD EPYC, AMD EPYC 9755, Intel Xeon).", "HSE06-D3(BJ) single point in our DFT code, with a search for lower electronic states, 2 runs (92 to 96 atoms): 15 s each on one H200.", "ωB97M-V single point in our DFT code, with a search for lower electronic states, 2 runs (92 to 96 atoms): 20 to 52 s each on one H200.", "HSE06-D3(BJ) single point in our DFT code, with a search for lower electronic states, 2 runs (96 atoms): 253 to 340 s each on 16 vCPUs (Intel Xeon).", "ωB97M-V single point in our DFT code, with a search for lower electronic states, 2 runs (96 atoms): 738 to 1,958 s each on 16 vCPUs (AMD EPYC, Intel Xeon).", "search for a molecule's low forms with the learned potential OrbMol-v2, 7 runs (2 to 7 atoms): 9 to 24 s each on 8 vCPUs (AMD EPYC).", "r²SCAN+rVV10 relaxation of a molecule in our DFT code, with the learned potential OrbMol-v2 choosing the steps, 7 runs (2 to 8 atoms): 12 to 99 s each on 16 vCPUs (AMD EPYC, Intel Xeon).", "r²SCAN+rVV10 single point of a molecule in our DFT code, with a search for lower electronic states, 12 runs (2 to 5 atoms): 27 to 98 s each on 8 vCPUs (AMD EPYC, AMD EPYC 9755, Intel Xeon).", "rev-vdW-DF2 single point of a molecule in our DFT code, with a search for lower electronic states, 6 runs (2 to 5 atoms): 18 to 66 s each on 8 vCPUs (AMD EPYC, Intel Xeon).", "RPBE single point of a molecule in our DFT code, with a search for lower electronic states, 6 runs (2 to 5 atoms): 9 to 35 s each on 8 vCPUs (AMD EPYC, Intel Xeon).", "HSE06-D3(BJ) single point of a molecule in our DFT code, with a search for lower electronic states, 3 runs (2 to 4 atoms): 19 to 23 s each on 8 vCPUs (AMD EPYC).", "ωB97M-V single point of a molecule in our DFT code, with a search for lower electronic states, 3 runs (2 to 4 atoms): 58 to 90 s each on 8 vCPUs (AMD EPYC).", "HSE06-D3(BJ) single point in our DFT code, with a search for lower electronic states (92 atoms): 12 s on one H100.", "ωB97M-V single point in our DFT code, with a search for lower electronic states (92 atoms): 25 s on one H100.", "HSE06-D3(BJ) single point of a molecule in our DFT code, with a search for lower electronic states, 2 runs (4 to 8 atoms): 72 to 110 s each on 16 vCPUs (Intel Xeon).", "ωB97M-V single point of a molecule in our DFT code, with a search for lower electronic states, 2 runs (4 to 8 atoms): 142 to 198 s each on 16 vCPUs (Intel Xeon).", "r²SCAN+rVV10 single point of a molecule in our DFT code, with a search for lower electronic states, 2 runs (8 atoms): 32 to 38 s each on 16 vCPUs (AMD EPYC).", "rev-vdW-DF2 single point of a molecule in our DFT code, with a search for lower electronic states (8 atoms): 75 s on 16 vCPUs (Intel Xeon).", "RPBE single point of a molecule in our DFT code, with a search for lower electronic states (8 atoms): 14 s on 16 vCPUs (Intel Xeon).", "HSE06-D3(BJ) single point of a molecule in our DFT code, with a search for lower electronic states, 2 runs (5 atoms): 11 to 17 s each on one H200.", "ωB97M-V single point of a molecule in our DFT code, with a search for lower electronic states, 2 runs (5 atoms): 18 to 20 s each on one H200.", "r²SCAN+rVV10 single point of the bulk crystal in our DFT code, with a search for lower electronic states (8 atoms): 4 s on 16 vCPUs (AMD EPYC).", "rev-vdW-DF2 single point of the bulk crystal in our DFT code, with a search for lower electronic states (8 atoms): 5 s on 16 vCPUs (AMD EPYC).", "RPBE single point of the bulk crystal in our DFT code, with a search for lower electronic states (8 atoms): 4 s on 16 vCPUs (AMD EPYC).", "HSE06-D3(BJ) single point of the bulk crystal in our DFT code, with a search for lower electronic states (8 atoms): 83 s on 16 vCPUs (AMD EPYC).", "ωB97M-V single point of the bulk crystal in our DFT code, with a search for lower electronic states (8 atoms): 22 s on one H200."]}